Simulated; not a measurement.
{"formula": "La2ScAlO", "space_group": "P4/mmm", "property": "Bader charges", "method": {"name": "r²SCAN, with Bader's analysis of the density", "program": "our DFT code", "known_error": "In our tests on over 100 crystals, our DFT code's and VASP's mean charges of an element differed by 0.01 e in the median, and by about 0.3 e at most, in perchlorates, where our DFT code's match a calculation with all the electrons."}, "notes": ["A Bader charge is not an oxidation state: in a salt it's usually smaller, and in an alloy it also counts how the atoms share the space.", "Our own script averages the atoms' charges, and gives any maximum of the density on a bond between two like atoms of a non-metal or metalloid to those atoms.", "Electrons between the atoms, as in an electride, count as an atom's unless the density has a maximum there."], "values": {"mean_charges_e": {"La": 1.06, "Sc": 1.1, "Al": -1.71, "O": -1.51}, "mean_basin_volumes_Å3": {"La": 25.2, "Sc": 16.2, "Al": 35.7, "O": 12.5}}, "structure": {"cell": {"a": 5.185, "c": 4.267}, "sites": [["La", "2e", 0, 0.5, 0.5], ["Sc", "1a", 0, 0, 0], ["Al", "1c", 0.5, 0.5, 0], ["O", "1b", 0, 0, 0.5]], "relaxed_in": "r²SCAN", "starting_structure": "a calculated one from the Alexandria database"}, "ground_state": {"method": "r²SCAN", "program": "our DFT code", "energy_above_hull_meV_per_atom": 58, "magnetic_order": "none"}, "run_times": {"this_property": ["Our DFT code, r²SCAN single point with Bader charges (5 atoms, 768 k-points): 18 s on 4 vCPUs (Intel Xeon)."]}}